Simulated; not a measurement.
{"formula": "CaSc3Pd4", "space_group": "R-3m", "property": "electric field gradients and quadrupole couplings", "method": {"name": "r²SCAN", "program": "our DFT code", "known_error": "In our tests on 74 crystals, 83 quadrupole couplings of various elements lay typically 10% from the measured ones, and within 25% four times in five, though small ones can be far off."}, "notes": ["The gradients are for atoms at rest. Vzz is the tensor's principal value of largest size. A coupling is the size of eQVzz/h, for the isotope's tabulated quadrupole moment Q (Stone, IAEA, INDC(NDS)-0833, 2021). A site's number counts its element's sites in the structure's order."], "caution": "Some of these results are doubtful; see the notes after them.", "structure": {"cell": {"a": 4.686, "c": 23.712}, "sites": [["Ca", "3a", 0, 0, 0], ["Sc", "3b", 0, 0, 0.5], ["Sc", "6c", 0, 0, 0.2477], ["Pd", "6c", 0, 0, 0.1305], ["Pd", "6c", 0, 0, 0.3858]], "relaxed_in": "r²SCAN", "starting_structure": "a calculated one from the Alexandria database"}, "values": {"sites": {"Ca": {"Vzz_1e21_V_per_m2": -0.39, "asymmetry": 0.0, "isotope": "43Ca", "quadrupole_coupling_size_MHz": 0.381, "highest_NQR_line_MHz": 0.082}, "Sc1": {"Vzz_1e21_V_per_m2": -0.81, "asymmetry": 0.0, "Vzz_axis": "along c (towards a neighbouring Pd)", "isotope": "45Sc", "quadrupole_coupling_size_MHz": 4.33, "highest_NQR_line_MHz": 0.927}, "Sc2": {"Vzz_1e21_V_per_m2": 1.02, "asymmetry": 0.0, "Vzz_axis": "along c (towards a neighbouring Pd)", "isotope": "45Sc", "quadrupole_coupling_size_MHz": 5.44, "highest_NQR_line_MHz": 1.17}, "Pd1": {"Vzz_1e21_V_per_m2": 1.67, "asymmetry": 0.0, "isotope": "105Pd", "quadrupole_coupling_size_MHz": 26.6, "highest_NQR_line_MHz": 7.99}, "Pd2": {"Vzz_1e21_V_per_m2": -2.01, "asymmetry": 0.0, "isotope": "105Pd", "quadrupole_coupling_size_MHz": 32.1, "highest_NQR_line_MHz": 9.64}}}, "ground_state": {"method": "r²SCAN", "program": "our DFT code", "energy_above_hull_meV_per_atom": 33, "magnetic_order": "none"}, "notes_on_the_results": {"notes": ["The gradient at Pd1 and Pd2 is what is left of large parts that cancel. In our repeats of gradients over 0.3 × 10²¹ V/m² that passed our other checks, our DFT code's and VASP's sizes differed by over a quarter at 3 of 36 sites of Pd and 12 of 55 of Pt.", "At Ca, Pd1 and Pd2, a coarser mesh of k-points may change the gradient by up to a quarter, or by 0.04 × 10²¹ V/m² where it is small.", "The remaining notes are on the crystal's structure and ground state.", "The crystal lies 33 meV per atom above another structure of this formula, one built by analogy with a form of LiSc₃Pd₄, in space group P4/mmm."]}, "run_times": {"this_property": ["Our DFT code, r²SCAN single point with electric field gradients, 2 runs (8 atoms): 7 s (1,372 k-points) and 15 s (2,916 k-points) on 16 vCPUs."]}}